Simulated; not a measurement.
{"formula": "Ba3La4O9", "space_group": "R3", "property": "surface energy and band edges", "of": {"face": "(0 1 -1 5)", "terminations": ["LaO, with O at 0.17 Å beneath it as cut", "LaO2, with LaO2 at 0.72 Å and Ba at 1.29 Å beneath it as cut"]}, "method": {"name": "r²SCAN on a slab", "program": "dft"}, "notes": ["Those differ slightly, which adds to the error of any difference between the runs, and can by itself fail a check.", "The cut breaks 7.3 Ba–O (2.66 to 3.22 Å) and 7.3 La–O (2.32 to 2.39 Å) bonds per nm², for the two new faces together.", "The slab's two sides differ, so its energy and stress are their means, and any pair of numbers is in the order of the terminations.", "The slab is bare and stoichiometric. A learned potential (PET-OMat) chose its cut.", "The remaining notes are on the crystal's structure and ground state.", "The gap in r²SCAN is typically 20 to 30% too narrow, by our tests."], "caution": "Some of these results are doubtful; see the notes after them.", "values": {"mean_surface_energy_J_per_m2": null, "ionisation_energy_eV": null, "electron_affinity_eV": null}, "structure": {"cell": {"a": 6.364, "c": 27.08}, "sites": [["Ba", "3a", 0, 0, 0], ["Ba", "3a", 0, 0, 0.1722], ["Ba", "3a", 0, 0, 0.5729], ["La", "3a", 0, 0, 0.305], ["La", "3a", 0, 0, 0.4324], ["La", "3a", 0, 0, 0.7401], ["La", "3a", 0, 0, 0.8691], ["O", "9b", 0.0183, 0.6154, 0.0333], ["O", "9b", 0.0732, 0.3376, 0.92], ["O", "9b", 0.0776, 0.7357, 0.4791]], "relaxed_in": "r²SCAN", "starting_structure": "a calculated one from the Alexandria database", "slab": {"atoms": 80, "thickness_A": 19.3, "surface_cell": {"a": 6.36, "b": 13.27, "gamma": 76.1}}}, "ground_state": {"method": "r²SCAN", "program": "dft", "energy_above_hull_meV_per_atom": 55, "magnetic_order": "none"}, "notes_on_the_results": {"notes": ["As cut, the slab has an electric field inside, from a polar cut or from charge that passes between its sides, and it wasn't relaxed. Another termination of this face needn't have one. Such a field tilts a slab's levels, and makes its energy depend on its thickness. So its figures are unreliable, and none is given as a value."], "on_the_method": {"known_error": "None applies, since it gives no value."}}, "run_times": {"this_property": ["The learned potential PET-OMat, first guess at the structure, which DFT may not use (16 atoms): 8 s on 4 vCPUs (Intel Xeon).", "The learned potential PET-OMat, screening and relaxations of candidate slabs, 6 runs (at most 128 atoms): from 1.7 min (1 face) to 11 min (15 faces) on 16 vCPUs (AMD EPYC), summing to 26 min.", "r²SCAN single point, 2 runs (48 atoms, cell with vacuum): 77 s (16 k-points) and 3.3 min (81 k-points) on 16 vCPUs (AMD EPYC).", "r²SCAN single point, 4 runs (16 atoms): from 25 s (48 k-points) to 35 s (60 k-points) on 4 vCPUs (AMD EPYC), summing to 1.9 min.", "r²SCAN single point, 20 runs: from 20 s (32 atoms, 30 k-points) to 8.6 min (96 atoms, 30 k-points, cell with vacuum) on 16 vCPUs (AMD EPYC), summing to 54 min.", "r²SCAN single point, 3 runs (cell with vacuum): from 7.2 min (128 atoms, 27 k-points) to 8.7 min (160 atoms, 25 k-points) on 32 vCPUs (AMD EPYC), summing to 24 min.", "r²SCAN single point (16 atoms, 648 k-points): 53 s on 16 vCPUs (AMD EPYC).", "r²SCAN single point, 3 runs: from 12 s (16 atoms, 44 k-points) to 70 s (32 atoms, 28 k-points) on 4 vCPUs, summing to 1.9 min.", "r²SCAN single point with band energies (16 atoms, 25 k-points, bands at 1 k-point): 10 s on 4 vCPUs (AMD EPYC).", "HSE06 single point with band energies (16 atoms, 25 k-points, bands at 2 k-points): 17 s on 16 vCPUs (AMD EPYC).", "Together these used 36 vCPU-hours.", "These runs were for 11 cuts of its faces together."]}}